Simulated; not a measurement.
{"formula": "Rb3PrAc2Se6", "space_group": "C2/m", "property": "refractive index and optical absorption", "method": {"name": "r²SCAN+rVV10 by independent particles, moved to HSE06's gap, without excitons, local fields, phonons or spin–orbit coupling", "program": "our DFT code", "known_error": "We have no test with 4f electrons held in the core, and in our tests on 54 other crystals with direct gaps over 1.2 eV, it missed the refractive index measured below the gap by 3% on average."}, "notes": ["The 4f electrons of Pr are held in the core, so every transition from or to them is missing, and the real crystal can absorb light below these onsets.", "Spin–orbit coupling, which is left out, may lower the onsets.", "The onsets share the error of HSE06's gap. In our tests on six semiconductors with 4f electrons in the core, HSE06's gap was narrower than the measured one, mostly an edge of absorption, by 0.35 eV on average and by up to 0.6.", "Coordinates of k are in the reciprocal axes of the conventional cell.", "The remaining notes are on the crystal's structure and ground state.", "Pr is calculated as trivalent, with its 4f electrons held in the core, so their moment and levels are left out. Its PAW file is pslibrary's, regenerated with an added f projector that was set by agreement with VASP.", "The gap in r²SCAN+rVV10 is usually too narrow, but the 4f levels that are left out, above all Pr's and Tb's, can really lie inside a wide gap, and make the real one narrower still."], "values": {"refractive_index_at_long_wavelengths": 2.19, "electronic_permittivity": 4.81, "refractive_index_at_589_nm": 2.32, "refractive_index_at_589_nm_by_polarisation": {"at 33° from c": 2.23, "along b": 2.37, "at 50° from a": 2.37}, "birefringence_at_long_wavelengths": 0.105, "birefringence_at_589_nm": 0.14, "abbe_number": 12, "onset_of_direct_absorption_at_1_per_μm_eV": 3.34, "onset_above_band_gap_eV": 0.29, "onset_of_direct_absorption_at_10_per_μm_eV": 3.48, "direct_absorption_at_589_nm_per_μm": 0, "efficiency_of_an_ideal_solar_cell_0.5_μm_thick_by_direct_absorption_percent": 2.1}, "structure": {"cell": {"a": 20.489, "b": 4.509, "c": 9.479, "beta": 107.18}, "sites": [["Rb", "2a", 0, 0, 0], ["Rb", "4i", 0.3329, 0, 0.6658], ["Pr", "2c", 0, 0, 0.5], ["Ac", "4i", 0.3352, 0, 0.1698], ["Se", "4i", 0.1539, 0, 0.5989], ["Se", "4i", 0.1752, 0, 0.0629], ["Se", "4i", 0.4937, 0, 0.2817]], "relaxed_in": "r²SCAN+rVV10", "starting_structure": "a calculated one from the Alexandria database"}, "ground_state": {"method": "r²SCAN+rVV10", "program": "our DFT code", "energy_above_hull_meV_per_atom": 4, "magnetic_order_without_4f_moments": "none"}, "notes_on_the_results": {"notes": ["Every transition is moved up by 0.49 eV, which makes the least direct gap 3.17 eV, as in HSE06. The band gap in HSE06 is 3.05 eV, and without phonons nothing is absorbed between the two.", "The transition across r²SCAN+rVV10's least direct gap, at a point near k = (0.67, 0, 0), is weak: its Kane energy 2|p|²/m is 0.18 eV, as a mean over polarisations. That is summed over the 2 transitions within about 0.03 eV of the lowest. The first transition at that point whose mean Kane energy is 1 eV or more lies 0.25 eV higher.", "The polarisations' onsets lie close together: their spread, from where one reaches 1 per μm to where all do, is 0.08 eV.", "Up to 10 eV, the mean ε₂, smoothed by 0.1 eV, has peaks of 5.0 at 4.2 eV and 8.0 at 6.6 eV.", "Sunlight (AM1.5G) offers 1.6 mA/cm² above the band gap of 3.05 eV, of which a film 500 nm thick on a mirror, with no reflection at its front, absorbs 0.8 by direct transitions. With only the radiative loss of a perfect absorber with that gap, a film's efficiency would be 2.1%."]}, "run_times": {"this_property": ["Our DFT code, HSE06 single point with band energies (12 atoms, 30 k-points, bands at 6 k-points): 6.5 min on 32 vCPUs (Intel Xeon).", "Our DFT code, r²SCAN+rVV10 single point with independent-particle optics, 2 runs (12 atoms, 36 k-points): 1.7 min (1 k-point for the optics, 58 empty bands) and 35 min (101 empty bands, k·p interpolation between the k-points) on 4 vCPUs (Intel Xeon).", "Together these used 5.9 vCPU-hours."]}}